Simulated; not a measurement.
{"formula": "MnCu3Zn4", "space_group": "Pmma", "property": "altermagnetism and spin splitting", "method": {"name": "r²SCAN", "program": "dft", "known_error": "Its classing of a given order agreed with a second analysis for all 137 antiferromagnets in our tests, so it is as sure as the calculated order and structure."}, "notes": ["The remaining notes are on the crystal's structure and ground state.", "r²SCAN can give a metal moments that are too large, or that the real one lacks, and can choose the wrong order."], "structure": {"cell": {"a": 8.555, "b": 5.489, "c": 4.386}, "sites": [["Mn", "2a", 0, 0, 0], ["Cu", "2b", 0, 0.5, 0], ["Cu", "2e", 0.25, 0, 0.3914], ["Cu", "2f", 0.25, 0.5, 0.3765], ["Zn", "4h", 0, 0.2579, 0.5], ["Zn", "4k", 0.25, 0.2563, 0.8883]], "relaxed_in": "r²SCAN", "starting_structure": "a calculated one from the Alexandria database"}, "values": {"is_altermagnet": false, "largest_spin_moment_within_a_sphere_μB": 3.71, "best_other_order_less_best_altermagnet_meV_per_magnetic_atom": -111}, "ground_state": {"method": "r²SCAN", "program": "dft", "energy_above_hull_meV_per_atom": 34, "magnetic_order": "antiferromagnetic"}, "notes_on_the_results": {"notes": ["In the calculated order, spins are parallel out to 4.39 Å, and opposed in all of the Mn–Mn pairs at 5.49 Å and in none at 6.13 Å. The real crystal's pattern can be another.", "It isn't an altermagnet, since a translation takes one spin's atoms to the other's, which makes the two spins' bands the same at every k-point. Of the orders that were searched, the best altermagnet lies 111 meV per Mn higher. That compares the best order of each sort on the structure and k-points of the search's rougher runs, and so leaves out what each gains by relaxing."]}}